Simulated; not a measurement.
{"formula": "Y3Ir2PtIn2Sn", "space_group": "Amm2", "property": "relaxed structure and formation energy", "method": {"name": "r²SCAN", "program": "our DFT code", "known_error": "On alloys and other crystals with few anions or none in our tests, it missed measured formation enthalpies by 0.05 eV per atom and volumes by 1.5% on average. Its competing phases and elements may have used any of our builds. Put on one zero, their energies agreed within 0.13 meV per atom in nine of ten, but about one magnetic run in fifty ended in another state."}, "notes": ["A learned potential took the relaxation's first steps, and DFT finished it. No distortion of lower symmetry was looked for, except any that an order of spins or orbitals brings, so the crystal may be unstable against one.", "The values with spin–orbit coupling rest on a further run, with no atom moved. All the others leave it out. In our tests on six compounds, our DFT code and VASP differed by 0.01 eV per atom on average in the coupling's effect on the formation energy.", "The hull is built from a list of measured and predicted phases of these elements, in the same method. Most of those were relaxed by a learned potential and then loosely by DFT, which in a few left the potential's cell as it was.", "In our tests the cohesive energies of 22 transition metals missed by 0.4 eV per atom on average, and a compound carries its elements' errors in proportion.", "The states at the Fermi level are averaged over about 0.1 eV.", "A label such as Y1 counts that element's sites, in the structure's order.", "Our list of phases has no other structure of this formula, so none was compared.", "r²SCAN puts grey tin, the reference for Sn, about 0.1 eV per atom too far below white tin, the metal (against the real difference in Mehl et al., arXiv:2010.07168). So a metal's formation energy can be about 0.1 eV too high for each Sn atom, as our fit to measured intermetallics also finds, with a wide scatter. That changes its energy above the hull only where elemental Sn is a competing phase."], "values": {"formation_energy_eV_per_atom": -0.927, "energy_above_hull_meV_per_atom": 20, "cohesive_energy_eV_per_atom": 5.41, "band_gap_eV": 0.0, "states_at_fermi_level_per_eV_per_atom": 0.72, "unenhanced_sommerfeld_coefficient_mJ_per_K2_per_mol_of_atoms": 1.7, "density_g_per_cm3": 10.34, "volume_Å3_per_atom": 21.31, "magnetic_order": "none", "formation_energy_with_spin_orbit_eV_per_atom": -0.916, "band_gap_with_spin_orbit_eV": 0.0, "states_at_fermi_level_with_spin_orbit_per_eV_per_atom": 0.69, "dimensions_of_bonding": 3, "is_polar": true, "nearest_neighbours_Å": {"Pt–Sn": 2.75, "Pt–In": 2.78, "Ir–Sn": 2.79, "Y–Ir": 2.98}, "neighbours": {"Y1": "4 Ir at 3.00 Å, 1 Pt at 3.07 Å, 2 Sn at 3.17 Å and 4 In at 3.33 Å", "Y2": "4 Ir (2 at 2.98 and 2 at 3.03 Å), 1 Pt at 3.07 Å, 4 In (2 at 3.16 and 2 at 3.33 Å) and 2 Sn at 3.33 Å", "Ir": "1 Sn at 2.79 Å, 2 In at 2.83 and 2.84 Å and 6 Y (2 at 2.98, 2 at 3.00 and 2 at 3.03 Å)", "Pt": "2 Sn at 2.75 Å, 4 In at 2.78 Å and 3 Y at 3.07 Å", "In": "2 Pt at 2.78 Å, 2 Ir at 2.83 and 2.84 Å, 6 Y (2 at 3.16 and 4 at 3.33 Å) and 1 Sn at 3.40 Å", "Sn": "2 Pt at 2.75 Å, 2 Ir at 2.79 Å, 6 Y (2 at 3.17 and 4 at 3.33 Å) and 2 In at 3.40 Å"}, "shortest_distances_of_other_pairs_Å": {"In–In": 3.43, "Y–Y": 3.91, "Ir–Ir": 3.91, "Pt–Pt": 3.91, "Sn–Sn": 3.91}, "lowest_mixture_of_other_formulas": [{"formula": "YIrIn", "space_group": "P-62m", "share_of_atoms": 0.556, "formation_energy_eV_per_atom": -0.803, "structure_is_by_analogy": true}, {"formula": "Y3IrPt2Sn3", "space_group": "P-62m", "share_of_atoms": 0.333, "formation_energy_eV_per_atom": -1.127, "structure_is_from": "OQMD"}, {"formula": "YPtIn", "space_group": "P-62m", "share_of_atoms": 0.111, "formation_energy_eV_per_atom": -1.126, "structure_is_from": "the Materials Project"}], "energy_above_that_mixture_meV_per_atom": 20}, "structure": {"cell": {"a": 3.906, "b": 13.077, "c": 7.511}, "sites": [["Y", "2a", 0, 0, 0], ["Y", "4d", 0, 0.2041, 0.3887], ["Ir", "4e", 0.5, 0.1647, 0.0969], ["Pt", "2a", 0, 0, 0.5908], ["In", "4e", 0.5, 0.1312, 0.7238], ["Sn", "2b", 0.5, 0, 0.3333]], "relaxed_in": "r²SCAN", "before_relaxation": {"source": "a calculated one from the Open Quantum Materials Database", "space_group": "Amm2", "cell": {"a": 3.948, "b": 13.114, "c": 7.533}, "sites": [["Y", "2a", 0, 0, 0], ["Y", "4d", 0, 0.2044, 0.3892], ["Ir", "4e", 0.5, 0.1651, 0.0968], ["Pt", "2a", 0, 0, 0.5905], ["In", "4e", 0.5, 0.1307, 0.7242], ["Sn", "2b", 0.5, 0, 0.3333]]}}, "notes_on_the_results": {"notes": ["The formation energy is relative to hcp Y (ferromagnetic in r²SCAN, unlike the real metal; the moments lower that metal by about 40 meV per Y atom), fcc Ir, fcc Pt, tetragonal In and grey Sn.", "No lower state came from starting with parallel spins."]}, "run_times": {"relaxation_and_ground_state": ["The learned potential PET-MAD, first guess at the structure, which DFT may not use (9 atoms): 11 s on 4 vCPUs (AMD EPYC).", "Our DFT code, r²SCAN single point, 5 runs (9 atoms): from 14 s (168 k-points, light settings) to 32 s (480 k-points) on 4 vCPUs (AMD EPYC), summing to 1.8 min.", "Our DFT code, r²SCAN relaxation, 2 runs (9 atoms): 17 s (180 k-points, 6 steps) and 30 s (480 k-points, 5 steps) on 16 vCPUs.", "Our DFT code, r²SCAN single point with band energies (9 atoms, 240 k-points, bands at 202 k-points): 14 s on 16 vCPUs (AMD EPYC).", "Our DFT code, r²SCAN single point with density of states (9 atoms, 128 k-points, 1,024-point k-mesh for the density of states): 13 s on 16 vCPUs (AMD EPYC).", "Our DFT code, r²SCAN+SOC single point with density of states (9 atoms, 128 k-points, 1,024-point k-mesh for the density of states): 50 s on 16 vCPUs (AMD EPYC).", "Together these used 41 vCPU-minutes."]}}